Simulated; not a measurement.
{"formula": "Sr6Sn2Si", "space_group": "P-62m", "property": "electric field gradients and quadrupole couplings", "method": {"name": "r²SCAN", "program": "dft", "known_error": "In our tests on 74 crystals, 83 quadrupole couplings of various elements lay typically 10% from the measured ones, and within 25% four times in five, though small ones can be far off."}, "notes": ["The gradients are for atoms at rest. Vzz is the tensor's principal value of largest size. A coupling is the size of eQVzz/h, for the isotope's tabulated quadrupole moment Q (Stone, IAEA, INDC(NDS)-0833, 2021). A site's number counts its element's sites in the structure's order.", "Spin–orbit coupling is left out, which can move the gradients at and beside Sn. In our tests it moved some heavy elements' by next to nothing, and Bi's in Bi₂Se₃ by over half."], "caution": "Some of these results are doubtful; see the notes after them.", "structure": {"cell": {"a": 8.736, "c": 5.01}, "sites": [["Sr", "3f", 0.2487, 0, 0], ["Sr", "3g", 0.5869, 0, 0.5], ["Sn", "2c", "1/3", "2/3", 0], ["Si", "1b", 0, 0, 0.5]], "relaxed_in": "r²SCAN", "starting_structure": "a calculated one from the Alexandria database"}, "values": {"sites": {"Sr1": {"Vzz_1e21_V_per_m2": -2.47, "asymmetry": 0.32, "Vzz_axis": "at right angles to c", "isotope": "87Sr", "quadrupole_coupling_size_MHz": 18.2, "highest_NQR_line_MHz": 3.01}, "Sr2": {"Vzz_1e21_V_per_m2": 6.36, "asymmetry": 0.17, "Vzz_axis": "at right angles to c (towards a neighbouring Si)", "isotope": "87Sr", "quadrupole_coupling_size_MHz": 46.9, "highest_NQR_line_MHz": 7.79}, "Sn": {"Vzz_1e21_V_per_m2": 3.79, "asymmetry": 0.0}, "Si": {"Vzz_1e21_V_per_m2": -2.65, "asymmetry": 0.0}}}, "ground_state": {"method": "r²SCAN", "program": "dft", "energy_above_hull_meV_per_atom": 38, "magnetic_order": "none"}, "notes_on_the_results": {"notes": ["At Sn and Si, a coarser mesh of k-points may change the gradient by up to a quarter, or by 0.04 × 10²¹ V/m² where it is small.", "The remaining notes are on the crystal's structure and ground state.", "The ground state's bands, in r²SCAN, touch or overlap only slightly, and that functional can close a real gap."]}, "run_times": {"this_property": ["r²SCAN single point with electric field gradients, 2 runs (9 atoms): 18 s (832 k-points) and 22 s (1,600 k-points) on 16 vCPUs (AMD EPYC)."]}}